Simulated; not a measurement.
{"formula": "Sc4RuIr2", "space_group": "R-3m", "property": "Mössbauer parameters", "of": {"nucleus": "193Ir"}, "method": {"name": "r²SCAN", "program": "dft", "known_error": "These runs use's own PAW data, which differ from the ground state's."}, "notes": ["Spin–orbit coupling is left out, which can move the gradients at and beside Ir. In our tests it moved some heavy elements' by next to nothing, and Bi's in Bi₂Se₃ by over half."], "structure": {"cell": {"a": 4.527, "c": 21.929}, "sites": [["Sc", "6c", 0, 0, 0.1259], ["Sc", "6c", 0, 0, 0.3768], ["Ru", "3a", 0, 0, 0], ["Ir", "6c", 0, 0, 0.251]], "relaxed_in": "r²SCAN", "starting_structure": "a calculated one from the Alexandria database"}, "values": {"sites": {"Ir": {"isomer_shift_mm_per_s": 2.37, "quadrupole_splitting_mm_per_s": -0.11, "Vzz_1e21_V_per_m2": -0.72, "asymmetry": 0, "Vzz_axis": "along c (towards a neighbouring Sc)"}}}, "ground_state": {"method": "r²SCAN", "program": "dft", "energy_above_hull_meV_per_atom": 40, "magnetic_order": "none"}, "notes_on_the_results": {"notes": ["The parameters are for atoms at rest. Velocities are for the γ ray of 73 keV. The splitting has the sign of eQVzz, for the ground level's tabulated quadrupole moment Q of +751 mb (Stone, IAEA, INDC(NDS)-0833, 2021).", "By Löwdin's projections in the DFT code, Ir's d orbitals hold 8.22 electrons, and dxy + dx²−y² − (dxz + dyz)/2 − dz² is 0.00, with z along the axis of Vzz. These counts move charge from anions to cations, so they compare only between sites with like neighbours, and to about 0.03 electron. A positive imbalance makes Vzz more positive, but uneven p orbitals, which aren't counted, often outweigh it.", "The isomer shift is against Ir metal, from the density at the nucleus by a straight line that is fitted to the measured shifts of 7 sites. So few sites make the known error itself unsure, and five of them are complex ions, which we calculated in salts of our own choice."]}, "run_times": {"this_property": ["r²SCAN single point with electric field gradients (7 atoms, 2,916 k-points): 68 s on 4 vCPUs (Intel Xeon).", "r²SCAN single point with electric field gradients on a coarser k-mesh as a check (7 atoms, 1,372 k-points): 1.7 min on 4 vCPUs (Intel Xeon).", "r²SCAN single point (7 atoms, 864 k-points): 20 s on 4 vCPUs (AMD EPYC).", "Together these used 13 vCPU-minutes."]}}